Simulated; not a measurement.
{"formula": "Cs2PtI4", "space_group": "I4/mmm", "property": "relaxed structure and formation energy", "method": {"name": "r²SCAN+rVV10", "program": "our DFT code"}, "notes": ["A learned potential took the relaxation's first steps, and DFT finished it. No distortion of lower symmetry was looked for, except any that an order of spins or orbitals brings, so the crystal may be unstable against one.", "The values with spin–orbit coupling rest on a further run, with no atom moved. All the others leave it out. In our tests on six compounds, our DFT code and VASP differed by 0.01 eV per atom on average in the coupling's effect on the formation energy.", "The hull is built from a list of measured and predicted phases of these elements, in the same method. Most of those were relaxed by a learned potential and then loosely by DFT, which in a few left the potential's cell as it was.", "In our tests the cohesive energies of 22 transition metals missed by 0.4 eV per atom on average, and a compound carries its elements' errors in proportion.", "The formation energy is relative to bcc Cs, fcc Pt and solid I₂.", "In our tests on compounds of Rh, Ir, Pd, Pt or Au with oxygen or a halogen, the gap in r²SCAN+rVV10 was typically 30 to 50% narrower than HSE06's, which may itself be too wide.", "With spin–orbit coupling a gap in r²SCAN+rVV10 is usually too narrow, so it needn't be nearer the real one than the gap without."], "structure": {"cell": {"a": 8.15, "c": 10.287}, "sites": [["Cs", "4d", 0, 0.5, 0.25], ["Pt", "2a", 0, 0, 0], ["I", "8h", 0.2283, 0.2283, 0]], "relaxed_in": "r²SCAN+rVV10", "before_relaxation": {"source": "a calculated one from the Alexandria database", "space_group": "I4/mmm", "cell": {"a": 8.453, "c": 10.514}, "sites": [["Cs", "4d", 0, 0.5, 0.25], ["Pt", "2a", 0, 0, 0], ["I", "8h", 0.2213, 0.2213, 0]]}}, "values": {"formation_energy_eV_per_atom": -1.067, "energy_above_hull_meV_per_atom": 72, "cohesive_energy_eV_per_atom": 2.99, "band_gap_eV": 1.71, "gap_is_direct": false, "least_direct_gap_eV": 1.72, "density_g_per_cm3": 4.71, "volume_Å3_per_atom": 48.8, "magnetic_order": "none", "formation_energy_with_spin_orbit_eV_per_atom": -1.038, "band_gap_with_spin_orbit_eV": 1.45, "least_direct_gap_with_spin_orbit_eV": 1.46, "dimensions_of_bonding": 3, "is_polar": false, "nearest_neighbours_Å": {"Pt–I": 2.63, "Cs–I": 3.87}, "neighbours": {"Cs": "8 I at 3.87 Å [distorted CsI₈ cube]", "Pt": "4 I at 2.63 Å [PtI₄ square]", "I": "1 Pt at 2.63 Å and 4 Cs at 3.87 Å"}, "lowest_mixture_of_other_formulas": [{"formula": "Cs2PtI6", "space_group": "Fm-3m", "share_of_atoms": 0.643, "formation_energy_eV_per_atom": -0.971, "structure_is_from": "the Materials Project"}, {"formula": "CsI", "space_group": "Pm-3m", "share_of_atoms": 0.286, "formation_energy_eV_per_atom": -1.802, "structure_is_from": "the Materials Project"}, {"formula": "Pt", "share_of_atoms": 0.071}], "energy_above_that_mixture_meV_per_atom": 72}, "notes_on_the_results": {"notes": ["Another structure of this formula, one built by analogy in space group P4/mmm, is level with the crystal, and has nearly the same volume.", "No moments survive from a start with parallel spins.", "The band gap is indirect, from the zone-boundary point k = (0.5, 0.5, 0) to the zone-boundary point k = (0.5, 0.5, 0.5). The least direct gap lies at the zone-boundary point k = (0.5, 0.5, 0). Here k is in the reciprocal axes of the conventional cell."], "on_the_method": {"known_error": "On compounds with a large volume per atom in our tests, it missed measured formation enthalpies by 0.06 eV per atom and volumes by 1.7% on average. Its competing phases and elements may have used any of our builds. Put on one zero, their energies agreed within 0.13 meV per atom in nine of ten, but about one magnetic run in fifty ended in another state."}}, "run_times": {"relaxation_and_ground_state": ["The learned potential PET-MAD, first guess at the structure, which DFT may not use (7 atoms): 11 s on 4 vCPUs (AMD EPYC).", "Our DFT code, r²SCAN+rVV10 single point, 2 runs (7 atoms): 7 s (16 k-points) and 15 s (3×3×3 k-mesh, spin-polarised) on 4 vCPUs (Intel Xeon).", "Our DFT code, r²SCAN+rVV10 relaxation (7 atoms, 3×3×3 k-mesh, 6 steps): 10 s on 4 vCPUs (Intel Xeon).", "Our DFT code, r²SCAN+rVV10 relaxation (7 atoms, 5×5×5 k-mesh, 2 steps): 7 s on 16 vCPUs (Intel Xeon).", "Our DFT code, r²SCAN+rVV10 single point with band energies, 2 runs (7 atoms, 3×3×3 k-mesh): 9 s (bands at 8 k-points) and 23 s (bands at 31 k-points) on 4 vCPUs (Intel Xeon).", "Our DFT code, r²SCAN+rVV10+SOC single point with band energies, 2 runs (7 atoms, 16 k-points): 4 s (with a search for the band edges over many further k-points) and 6 s (bands at 9 k-points) on 16 vCPUs (AMD EPYC).", "Together these used 9.5 vCPU-minutes."]}}